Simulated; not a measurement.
{"formula": "VZn2", "space_group": "Cmcm", "property": "Bader charges", "method": {"name": "r²SCAN, with Bader's analysis of the density", "program": "our DFT code", "known_error": "In our tests on over 100 crystals, our DFT code's and VASP's mean charges of an element differed by 0.01 e in the median, and by about 0.3 e at most, in perchlorates, where our DFT code's match a calculation with all the electrons."}, "notes": ["Sites are numbered by element in the order of the structure's list, and are given only where an element's atoms differ by 0.05 e or more.", "A Bader charge is not an oxidation state: in a salt it's usually smaller, and in an alloy it also counts how the atoms share the space.", "Our own script averages the atoms' charges, and gives any maximum of the density on a bond between two like atoms of a non-metal or metalloid to those atoms.", "Electrons between the atoms, as in an electride, count as an atom's unless the density has a maximum there.", "The remaining notes are on the crystal's structure and ground state.", "r²SCAN can give a metal moments that are too large, or that the real one lacks, and can choose the wrong order.", "r²SCAN's large moments on V made several metals' volumes over 5% too large in our tests."], "caution": "The crystal's structure or ground state is in some doubt; see the notes after the results.", "structure": {"cell": {"a": 2.671, "b": 14.302, "c": 4.373}, "sites": [["V", "4c", 0, 0.0461, 0.25], ["Zn", "4c", 0, 0.3831, 0.25], ["Zn", "4c", 0, 0.7165, 0.25]], "relaxed_in": "r²SCAN", "starting_structure": "a calculated one from the Open Quantum Materials Database"}, "values": {"mean_charges_e": {"V": 0.55, "Zn": -0.27}, "charges_of_unlike_sites_e": {"Zn1": -0.4, "Zn2": -0.15}, "mean_basin_volumes_Å3": {"V": 12.4, "Zn": 14.7}}, "ground_state": {"method": "r²SCAN", "program": "our DFT code", "energy_above_hull_meV_per_atom": 43, "magnetic_order": "antiferromagnetic"}, "notes_on_the_results": {"notes": ["The remaining notes are on the crystal's structure and ground state.", "The crystal lies 43 meV per atom above another structure of this formula, one from Alexandria in space group I4/mmm."]}, "run_times": {"this_property": ["Our DFT code, r²SCAN single point with Bader charges (12 atoms, 540 k-points, spin-polarised): 37 s on 16 vCPUs (AMD EPYC)."]}}